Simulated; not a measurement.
{"formula": "In2O3", "crystal": "In2O3", "space_group": "Ia-3", "property": "how much a point defect lowers the lattice thermal conductivity", "of": {"defect": "As on O's site", "site": "48e (0.0954, 0.1402, 0.6321)", "charge": 1, "unpaired_electrons": 0, "guest's_distance_from_that_site_in_r²SCAN_Å": 0.93, "masses_amu": {"As": 74.9, "O": 16.0}, "1e20_per_cm3_as_percent_of_the_atoms": 0.13}, "series": ["Defects on O's site in In2O3, at a charge of +1, as scatterers of heat", "As on O's site in In2O3, at each charge, as a scatterer of heat", "As on O's site in different crystals, at a charge of +1, as a scatterer of heat"], "method": {"programs": "VASP 6.6.1 for the forces, phono3py 4.13 for three-phonon scattering and the Boltzmann equation, FourPhonon 1.3 for four-phonon scattering, and our own scripts for the sum over the three lowest branches, isotope scattering (by Tamura's formula), relaxations, force constants and T-matrix", "steps": ["The defect's spin and starting structure were taken from a separate search of ours in VASP, among several structures.", "It was relaxed in r²SCAN in supercells of 80 and 160 sites, and from r²SCAN's structure in HSE06 and in PBEsol in 80, each at that method's own lattice constants, in a uniform background charge. Its distances and stretching constants are given for the large supercell in r²SCAN, and for the small one in the other two.", "In each of those, force constants were calculated for the guest and its first neighbours, and for any far-moved or spin-bearing atoms and their neighbours, by moves of ±0.02 Å, with symmetry used for equivalent atoms. In r²SCAN's small supercell that was done for the nearest 19 atoms, out to about the second neighbours, and every method takes the outer ones' part from there. HSE06 and PBEsol take the change from the small supercell to the large one from r²SCAN. Further out, to about 9 Å, the change in the force constants comes from the defect's strain and the pure crystal's third-order constants.", "Each phonon's rate of scattering is the T-matrix's, which holds to all orders for one defect in an endless crystal (after Mingo and others, 2010). It's averaged over the defect's orientations, multiplied by the concentration, and added to the phonon's other rates. A rate that is given for a frequency is a weighted mean over the phonons within about 12% of it, each scaled to it as the fourth power (or within about 20% and as the square, for the pure crystal's). So near a sharp resonance it can be far from the rate at that very frequency. Mass and bonds interfere, so their separate parts don't add up to the whole. A resonance here is a frequency at which one scattering channel's phase shift rises through an odd multiple of π/2, where that channel scatters as strongly as it can. It may be sharp or very broad, and is counted only if the shift goes on by at least 0.1π before it falls back. The shifts are found with the crystal's spectrum smoothed over about 0.2% of its highest frequency, so a resonance that needs a sharper feature of that spectrum, such as a flat band's edge, isn't counted. In 200 tests on coarser grids of frequencies and wavevectors, 96% gave the same result within 3%. In the others the lowest resonance moved by up to 60%, or was found on only one grid.", "The pure crystal was relaxed in each method, at 0 K and with no thermal expansion. HSE06's was relaxed in r²SCAN with the hybrid's change in the forces and stress added, as found in a supercell of 80 atoms.", "Its harmonic force constants come from moving each atom by ±0.02 Å, in r²SCAN in a supercell of 160 atoms. HSE06's and PBEsol's are those, plus the method's own difference from r²SCAN in 80 atoms. Each supercell has one k-point, away from Γ, and a cutoff of 420 eV. The dipoles' long-range part has VASP's Born charges in PBEsol, and the electronic permittivity in r²SCAN from our DFT code. It's multiplied by 1.06 in HSE06 and 0.88 in PBEsol, as fitted to their distant force constants.", "Its third- and fourth-order constants were fitted to the forces in small, randomly shaken supercells, in r²SCAN and in PBEsol. HSE06 has no fit of its own. It takes r²SCAN's, with the third order multiplied by 1.03, the ratio of the two methods' cubic forces in one shaken supercell.", "The conductivity is the lattice's alone, with three-phonon, four-phonon and natural isotope scattering, and is a mean over directions unless one is named. Relaxation times were summed over a mesh of 343 wavevectors, except in the three lowest branches, which our own script summed over 6,000 distinct ones that crowd towards Γ. There the three- and four-phonon rates are interpolated, with the three-phonon ones near Γ calculated on meshes two and four times as fine. For longer waves than were calculated, both are taken to fall as the square of the frequency. What the full solution of the Boltzmann equation adds to the relaxation times' result was taken from a mesh of 125 wavevectors, and the tunnelling between branches was added."], "known_error": "This method missed our pass mark against measurements at 300 K. For 11 impurities that give few free carriers, r²SCAN's added thermal resistivity is typically off by a factor of 1.6, either way, where the mark was 1.5. The worst three are off by 2.5 to 3, and the conductivity itself typically by 22%. Of 21 pairs of their samples that differ clearly, 15 are in the right order. A twelfth impurity gave no result. No oxide is in that check. It's much worse for dopants that give free carriers. For five in Si, 3C-SiC and GaN, the measured added resistivity is typically four times r²SCAN's, and can be far more, probably because the carriers' own scattering is left out. So these values aren't those of a crystal with that many free carriers. The change in the force constants is cut off beyond the nearest atoms, in every method alike. Against r²SCAN's own forces for a frozen sound wave, on ten dopants, that put the bonds' part of the scattering off by about 10% in the middle of the acoustic band, and by a typical factor of 1.5 (2.7 at worst) at the lowest frequencies tested, either way. Against published calculations of 12 defects, r²SCAN's added resistivity is within 40% for nine. For three shallow dopants it's about two to four times smaller than theirs, which we haven't explained."}, "results": {"r²SCAN": {"mean_conductivity_at_300_K_without_free_carriers_W_per_m_K": {"pure": 12.9, "1e17 per cm³": 12.9, "1e18 per cm³": 12.8, "1e19 per cm³": 12.1, "1e20 per cm³": 9.06, "1e21 per cm³": 4.67}, "defects_per_cm3_that_lower_it_by": {"a tenth": 1.9e+19, "half": 3.7e+20}, "with_1e20_defects_per_cm3": {"fall_at_300_K_percent": 30, "added_thermal_resistivity_at_300_K_m_K_per_kW": 33, "conductivity_at_300_K_with_part_of_the_scattering_W_per_m_K": {"the change of mass alone": 12.6, "the change of the bonds alone": 9.53}, "other_conductivities_W_per_m_K": {"at 200 K": {"pure": 22.4, "with_defects": 13.2}, "at 400 K": {"pure": 9.29, "with_defects": 7.14}, "at 600 K": {"pure": 6.12, "with_defects": 5.14}, "with boundaries that limit free paths to 20 nm, at 300 K": {"pure": 3.85, "with_defects": 3.11}, "with boundaries that limit free paths to 100 nm, at 300 K": {"pure": 6.41, "with_defects": 4.57}, "with boundaries that limit free paths to 1000 nm, at 300 K": {"pure": 10.1, "with_defects": 6.84}}, "below_which_half_of_the_heat_is_carried_by_relaxation_times_at_300_K": {"frequency_THz": {"pure": 1.6}, "free_path_nm": {"pure": 140}}, "mean_scattering_rates_of_phonons_at_300_K_per_ns": {"0.5 THz": {"by_the_defects": 0.15, "by_their_mass_alone": 0.0041, "by_their_bonds_alone": 0.14, "in_the_pure_crystal": 4.0}, "1 THz": {"by_the_defects": 2.9, "by_their_mass_alone": 0.067, "by_their_bonds_alone": 2.5, "in_the_pure_crystal": 14}, "1.5 THz": {"by_the_defects": 25, "by_their_mass_alone": 0.37, "by_their_bonds_alone": 18, "in_the_pure_crystal": 30}, "2 THz": {"by_the_defects": 130, "by_their_mass_alone": 1.4, "by_their_bonds_alone": 77, "in_the_pure_crystal": 52}, "3 THz": {"by_the_defects": 120, "by_their_mass_alone": 5.3, "by_their_bonds_alone": 110, "in_the_pure_crystal": 110}, "4 THz": {"by_the_defects": 110, "by_their_mass_alone": 8.6, "by_their_bonds_alone": 96, "in_the_pure_crystal": 190}}}, "lowest_resonance": {"frequency_THz": 2.1}, "the_guest's_neighbours": [{"to": "1 O", "distance_Å": 1.88, "stretching_constant_eV_per_Å2": 13.2}, {"to": "1 In", "distance_Å": 2.4, "stretching_constant_eV_per_Å2": 13.5}, {"to": "2 In", "distance_Å": 2.59, "stretching_constant_eV_per_Å2": 7.2}, {"to": "1 In", "distance_Å": 3.25, "stretching_constant_eV_per_Å2": 0.8}], "O's_neighbours_in_the_pure_crystal": [{"to": "1 In", "distance_Å": 2.14, "stretching_constant_eV_per_Å2": 6.1}, {"to": "1 In", "distance_Å": 2.19, "stretching_constant_eV_per_Å2": 4.3}, {"to": "1 In", "distance_Å": 2.21, "stretching_constant_eV_per_Å2": 3.6}, {"to": "1 In", "distance_Å": 2.23, "stretching_constant_eV_per_Å2": 3.3}], "principal_stiffnesses_against_moving_that_atom_alone_eV_per_Å2": {"As": [9.3, 16.1, 24.0], "O in the pure crystal": [8.9, 9.8, 16.5]}}, "HSE06": {"mean_conductivity_at_300_K_without_free_carriers_W_per_m_K": {"pure": 12.3, "1e17 per cm³": 12.3, "1e18 per cm³": 12.2, "1e19 per cm³": 11.7, "1e20 per cm³": 8.97, "1e21 per cm³": 4.76}, "defects_per_cm3_that_lower_it_by": {"a tenth": 2.3e+19, "half": 4.4e+20}, "with_1e20_defects_per_cm3": {"fall_at_300_K_percent": 27, "added_thermal_resistivity_at_300_K_m_K_per_kW": 30, "conductivity_at_300_K_with_part_of_the_scattering_W_per_m_K": {"the change of mass alone": 12.0, "the change of the bonds alone": 9.41}, "other_conductivities_W_per_m_K": {"at 200 K": {"pure": 21.1, "with_defects": 13.1}, "at 400 K": {"pure": 8.93, "with_defects": 7.05}, "at 600 K": {"pure": 5.99, "with_defects": 5.13}, "with boundaries that limit free paths to 20 nm, at 300 K": {"pure": 3.85, "with_defects": 3.14}, "with boundaries that limit free paths to 100 nm, at 300 K": {"pure": 6.29, "with_defects": 4.6}, "with boundaries that limit free paths to 1000 nm, at 300 K": {"pure": 9.77, "with_defects": 6.86}}, "below_which_half_of_the_heat_is_carried_by_relaxation_times_at_300_K": {"frequency_THz": {"pure": 1.6}, "free_path_nm": {"pure": 130}}, "mean_scattering_rates_of_phonons_at_300_K_per_ns": {"0.5 THz": {"by_the_defects": 0.13, "by_their_mass_alone": 0.0039, "by_their_bonds_alone": 0.12, "in_the_pure_crystal": 4.2}, "1 THz": {"by_the_defects": 2.3, "by_their_mass_alone": 0.063, "by_their_bonds_alone": 2.1, "in_the_pure_crystal": 14}, "1.5 THz": {"by_the_defects": 19, "by_their_mass_alone": 0.34, "by_their_bonds_alone": 14, "in_the_pure_crystal": 32}, "2 THz": {"by_the_defects": 110, "by_their_mass_alone": 1.2, "by_their_bonds_alone": 61, "in_the_pure_crystal": 55}, "3 THz": {"by_the_defects": 120, "by_their_mass_alone": 5.1, "by_their_bonds_alone": 110, "in_the_pure_crystal": 120}, "4 THz": {"by_the_defects": 110, "by_their_mass_alone": 7.8, "by_their_bonds_alone": 99, "in_the_pure_crystal": 210}}}, "lowest_resonance": {"frequency_THz": 2.2}, "the_guest's_neighbours": [{"to": "1 O", "distance_Å": 1.86, "stretching_constant_eV_per_Å2": 15.2}, {"to": "1 In", "distance_Å": 2.39, "stretching_constant_eV_per_Å2": 13.7}, {"to": "2 In", "distance_Å": 2.58, "stretching_constant_eV_per_Å2": 7.6}, {"to": "1 In", "distance_Å": 3.24, "stretching_constant_eV_per_Å2": 0.8}], "O's_neighbours_in_the_pure_crystal": [{"to": "1 In", "distance_Å": 2.13, "stretching_constant_eV_per_Å2": 5.9}, {"to": "1 In", "distance_Å": 2.18, "stretching_constant_eV_per_Å2": 4.2}, {"to": "1 In", "distance_Å": 2.21, "stretching_constant_eV_per_Å2": 3.4}, {"to": "1 In", "distance_Å": 2.22, "stretching_constant_eV_per_Å2": 3.3}], "principal_stiffnesses_against_moving_that_atom_alone_eV_per_Å2": {"As": [9.8, 18.0, 25.1], "O in the pure crystal": [9.1, 10.1, 16.7]}}, "PBEsol": {"mean_conductivity_at_300_K_without_free_carriers_W_per_m_K": {"pure": 12.2, "1e17 per cm³": 12.2, "1e18 per cm³": 12.1, "1e19 per cm³": 11.4, "1e20 per cm³": 8.45, "1e21 per cm³": 4.32}, "defects_per_cm3_that_lower_it_by": {"a tenth": 1.8e+19, "half": 3.4e+20}, "with_1e20_defects_per_cm3": {"fall_at_300_K_percent": 31, "added_thermal_resistivity_at_300_K_m_K_per_kW": 36, "conductivity_at_300_K_with_part_of_the_scattering_W_per_m_K": {"the change of mass alone": 11.9, "the change of the bonds alone": 8.9}, "other_conductivities_W_per_m_K": {"at 200 K": {"pure": 21.1, "with_defects": 12.2}, "at 400 K": {"pure": 8.81, "with_defects": 6.67}, "at 600 K": {"pure": 5.85, "with_defects": 4.86}, "with boundaries that limit free paths to 20 nm, at 300 K": {"pure": 3.67, "with_defects": 2.95}, "with boundaries that limit free paths to 100 nm, at 300 K": {"pure": 6.1, "with_defects": 4.3}, "with boundaries that limit free paths to 1000 nm, at 300 K": {"pure": 9.62, "with_defects": 6.38}}, "below_which_half_of_the_heat_is_carried_by_relaxation_times_at_300_K": {"frequency_THz": {"pure": 1.5}, "free_path_nm": {"pure": 130}}, "mean_scattering_rates_of_phonons_at_300_K_per_ns": {"0.5 THz": {"by_the_defects": 0.2, "by_their_mass_alone": 0.0045, "by_their_bonds_alone": 0.19, "in_the_pure_crystal": 4.2}, "1 THz": {"by_the_defects": 3.8, "by_their_mass_alone": 0.074, "by_their_bonds_alone": 3.3, "in_the_pure_crystal": 14}, "1.5 THz": {"by_the_defects": 37, "by_their_mass_alone": 0.41, "by_their_bonds_alone": 24, "in_the_pure_crystal": 31}, "2 THz": {"by_the_defects": 150, "by_their_mass_alone": 1.6, "by_their_bonds_alone": 97, "in_the_pure_crystal": 56}, "3 THz": {"by_the_defects": 110, "by_their_mass_alone": 5.5, "by_their_bonds_alone": 110, "in_the_pure_crystal": 120}, "4 THz": {"by_the_defects": 100, "by_their_mass_alone": 8.9, "by_their_bonds_alone": 92, "in_the_pure_crystal": 190}}}, "lowest_resonance": {"frequency_THz": 2.0}, "the_guest's_neighbours": [{"to": "1 O", "distance_Å": 1.89, "stretching_constant_eV_per_Å2": 12.4}, {"to": "1 In", "distance_Å": 2.41, "stretching_constant_eV_per_Å2": 12.7}, {"to": "1 In", "distance_Å": 2.58, "stretching_constant_eV_per_Å2": 7.2}, {"to": "1 In", "distance_Å": 2.59, "stretching_constant_eV_per_Å2": 6.7}, {"to": "1 In", "distance_Å": 3.23, "stretching_constant_eV_per_Å2": 0.6}], "O's_neighbours_in_the_pure_crystal": [{"to": "1 In", "distance_Å": 2.14, "stretching_constant_eV_per_Å2": 5.8}, {"to": "1 In", "distance_Å": 2.19, "stretching_constant_eV_per_Å2": 4.2}, {"to": "1 In", "distance_Å": 2.21, "stretching_constant_eV_per_Å2": 3.5}, {"to": "1 In", "distance_Å": 2.23, "stretching_constant_eV_per_Å2": 3.3}], "principal_stiffnesses_against_moving_that_atom_alone_eV_per_Å2": {"As": [8.7, 14.8, 22.5], "O in the pure crystal": [8.4, 9.3, 15.6]}}}, "agreement": "At 300 K, 1e20 of these defects per cm³ lower the mean conductivity by 30% in r²SCAN, 27% in HSE06 and 31% in PBEsol. So the methods roughly agree on the added resistivity, whose largest value is 1.20 times the smallest. Beside that of the O that it replaces, the guest's mean stiffness is 40% higher in r²SCAN, 47% higher in HSE06 and 38% higher in PBEsol. In every method the change of the bonds alone scatters more than that of mass. The lowest resonance is at 2.1 THz in r²SCAN, 2.2 THz in HSE06 and 2.0 THz in PBEsol.", "structure": {"host": {"cell_in_Å": {"r²SCAN": {"a": 10.176}, "HSE06": {"a": 10.151}, "PBEsol": {"a": 10.17}}, "sites_in_r²SCAN": [["In", "8a", 0.0, 0.0, 0.0], ["In", "24d", 0.2838, 0.0, 0.25], ["O", "48e", 0.0954, 0.1402, 0.6321]], "starting_structure": "a measured one from the Crystallography Open Database"}, "the_guest's_place_in_r²SCAN_as_fractions_of_the_cell": [0.043, 0.213, 0.615], "nearby_atoms_in_r²SCAN_in_Å_from_the_guest_with_x_along_a_and_y_in_the_plane_of_a_and_b": [["As", 0.0, 0.0, 0.0], ["O", -1.3, 1.36, -0.09], ["In", -0.41, 0.33, 2.34], ["In", -0.52, -2.19, -1.27], ["In", 2.21, 0.17, -1.34], ["O", 1.01, 1.66, -2.32], ["O", 0.9, -1.18, -2.68], ["O", -1.95, -0.82, -2.32], ["In", 1.83, -2.24, 1.47], ["In", -0.43, 2.98, -1.31], ["In", -3.03, 0.68, -1.3], ["O", 3.16, -1.16, 0.25], ["O", 1.11, -0.94, 3.1], ["O", 0.95, 2.01, 2.66], ["O", -1.83, -1.3, 2.68], ["In", -0.44, 0.38, -3.48], ["O", 0.98, -3.39, -0.17], ["O", -1.81, -3.17, 0.26]]}, "notes": {"on all the methods": ["These values are for this defect alone, spread at random, with no clusters or precipitates. The higher concentrations may be far more than the crystal can dissolve.", "A charged defect comes with free carriers or with other defects that balance its charge, and their own scattering is left out, as is any heat that carriers conduct. For a shallow dopant, the free carriers can scatter more than the dopant does.", "The charge's pull on the ions is included only within the supercell. In 16 tests in r²SCAN, carrying it on to 11 Å by Coulomb's law typically raised the added resistivity by about 10% (from −4 to +21%), so it's probably a little low here, unless other charges screen that pull. The rates at the lowest frequencies typically rose by half, and at most nearly threefold, while some others fell. In 56 more tests it moved the lowest resonance by over 10% in about a tenth, and at most by a factor of two.", "In r²SCAN the guest has moved 0.9 Å off the site of the O that it replaces, so it isn't a plain substitution.", "Spin–orbit coupling is left out.", "In r²SCAN, the added resistivity at 1e20 per cm³ changes by 3.4% without the finest mesh of wavevectors, by relaxation times, and by 9.6% if the second neighbours' own force constants come from the strain alone.", "The pure crystal's own force constants and scattering rates were calculated once beforehand, in 3,267 core-hours, which the runs below leave out.", "VASP prints its BRMIX warning once in a charged cell's first, rough run, since that starts from neutral atoms' density. That one is harmless."]}, "run_times": ["r²SCAN relaxation in VASP (80 atoms): 916 s on 16 vCPUs (AMD EPYC).", "r²SCAN force constants in VASP, 7 runs (80 atoms): 950 to 3,034 s each on 16 vCPUs (AMD EPYC, Intel Xeon).", "the change in the force constants, and the supercell's stability, 8 runs: 2 to 3 s each on 4 vCPUs (AMD EPYC, Intel Xeon).", "r²SCAN relaxation in VASP, 2 runs (160 atoms): 1,031 to 1,792 s each on 32 vCPUs (AMD EPYC, Intel Xeon).", "r²SCAN force constants in VASP, 10 runs (160 atoms): 1,913 to 4,839 s each on 32 vCPUs (AMD EPYC, Intel Xeon).", "the T-matrix, and the Boltzmann equation in phono3py, 3 runs: 288 to 295 s each on 16 vCPUs (AMD EPYC, Intel Xeon).", "the scattering's phase shifts, for any resonances, 3 runs: 83 to 94 s each on 16 vCPUs (Intel Xeon).", "HSE06 relaxation in VASP (80 atoms): 1,138 s on 32 vCPUs (AMD EPYC).", "HSE06 force constants in VASP, 13 runs (80 atoms): 1,387 to 2,584 s each on 32 vCPUs (AMD EPYC, Intel Xeon).", "PBEsol relaxation in VASP (80 atoms): 366 s on 16 vCPUs (Intel Xeon).", "PBEsol force constants in VASP, 2 runs (80 atoms): 895 to 2,085 s each on 16 vCPUs (AMD EPYC, Intel Xeon)."]}